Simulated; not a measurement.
{"formula": "Zn3(PO4)2·4H2O", "space_group": "P-1", "property": "refractive index and optical absorption", "method": {"name": "r²SCAN by independent particles, moved to HSE06's gap, without excitons, local fields, phonons or spin–orbit coupling", "program": "dft", "known_error": "In our tests on 54 crystals with direct gaps over 1.2 eV, it missed the refractive index measured below the gap by 3% on average, while Abbe numbers were about a quarter too high, and absorption near the edge was often only half the measured."}, "notes": ["The onsets share the error of HSE06's gap. In our tests on 19 crystals other than halides to which it gave over 6 eV, HSE06 missed the measured gap, mostly an edge of absorption, by 0.65 eV on average, and was usually too narrow.", "The remaining notes are on the crystal's structure and ground state.", "The gap in r²SCAN is typically 20 to 30% too narrow, by our tests."], "caution": "The crystal's structure or ground state is in some doubt; see the notes after the results.", "structure": {"cell": {"a": 5.321, "b": 5.786, "c": 7.502, "alpha": 92.36, "beta": 95.9, "gamma": 90.2}, "sites": [["Zn", "1a", 0, 0, 0], ["Zn", "2i", 0.3027, 0.2449, 0.4033], ["H", "2i", 0.2388, 0.4062, 0.0337], ["H", "2i", 0.2514, 0.3044, 0.8353], ["H", "2i", 0.2518, 0.7735, 0.7631], ["H", "2i", 0.4059, 0.7711, 0.9538], ["P", "2i", 0.1709, 0.7442, 0.3677], ["O", "2i", 0.1099, 0.2837, 0.6062], ["O", "2i", 0.201, 0.9613, 0.2538], ["O", "2i", 0.234, 0.7651, 0.8923], ["O", "2i", 0.2625, 0.5289, 0.267], ["O", "2i", 0.2706, 0.2657, 0.9624], ["O", "2i", 0.3318, 0.7868, 0.5489]], "relaxed_in": "r²SCAN", "starting_structure": "a guess, made by putting other elements into another crystal's structure, and relaxing or resizing it with learned potentials"}, "values": {"refractive_index_at_long_wavelengths": 1.61, "electronic_permittivity": 2.58, "refractive_index_at_589_nm": 1.62, "refractive_index_at_589_nm_by_polarisation": {"at 35° from b": 1.6, "at 34° from a": 1.61, "at 18° from c": 1.64}, "birefringence_at_long_wavelengths": 0.037, "birefringence_at_589_nm": 0.037, "abbe_number": 75, "onset_of_direct_absorption_at_1_per_μm_eV": 6.82, "onset_above_band_gap_eV": 0.82, "onset_of_direct_absorption_at_10_per_μm_eV": 7.57, "direct_absorption_at_589_nm_per_μm": 0, "efficiency_of_an_ideal_solar_cell_0.5_μm_thick_by_direct_absorption_percent": 0.0}, "measured": ["Measured: refractive index 1.625 (parahopeite, single crystal, at 589 nm).", "Measured on Zn3(PO4)2(H2O)4 (hopeite, Pnma): size of the birefringence 0.0115 (single crystal, at 589 nm, gamma minus alpha).", "Measured on Zn3(PO4)2(H2O)4 (hopeite, Pnma): size of the birefringence 0.008 (single crystal, at 589 nm)."], "ground_state": {"method": "r²SCAN", "program": "dft", "energy_above_hull_meV_per_atom": 0, "magnetic_order": "none"}, "notes_on_the_results": {"notes": ["Every transition is moved up by 1.35 eV, which makes the least direct gap 6.11 eV, as in HSE06. The band gap in HSE06 is 6.01 eV, and without phonons nothing is absorbed between the two.", "The transition across r²SCAN's least direct gap, at Γ, is forbidden or nearly so: its Kane energy 2|p|²/m is under 0.01 eV. The first transition at that point whose mean Kane energy is 1 eV or more lies 0.99 eV higher.", "Direct absorption that is under 1 per μm, but can still matter in a thick piece, begins at the least direct gap of 6.11 eV.", "Some polarisation reaches 1 per μm at 6.68 eV, and at 7.10 eV all of them do, a spread of 0.41 eV. The first polarisation lies at 8° from b and the last at 9° from a, 74° apart.", "Up to 13 eV, the mean ε₂, smoothed by 0.1 eV, has a peak of 1.2 at 9.4 eV.", "The remaining notes are on the crystal's structure and ground state.", "Learned potentials relaxed some other structures of this formula and put them higher, and DFT didn't calculate them, so one may still be lower."]}, "run_times": {"this_property": ["HSE06 single point with band energies (25 atoms, 24 k-points, bands at 4 k-points): 20 s on 16 vCPUs (Intel Xeon).", "r²SCAN single point with independent-particle optics (25 atoms, 72 k-points, 36-point k-mesh for the optics, 122 bands, k·p interpolation between the k-points): 12 s on 16 vCPUs (AMD EPYC).", "r²SCAN single point with independent-particle optics (25 atoms, 72 k-points, 1 k-point for the optics, 40 empty bands): 6 s on 16 vCPUs (AMD EPYC).", "Together these used 10 vCPU-minutes."]}}